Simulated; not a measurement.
{"formula": "Sr2MgSb2", "space_group": "Cmc2_1", "property": "point defect", "of": {"defect": "Te on Sb's site", "site": ["Sb", "4a", 0, 0.4364, 0.7891]}, "method": {"name": "r²SCAN+rVV10 supercell at one k-point, searched from several starting structures in PBEsol, corrected for its size, and set against HSE06's band edges", "program": "VASP 6.6.1, with our DFT code for the band edges and the permittivity, and pydefect 0.10.1 for the correction"}, "notes": ["Charges from +1 to −1 were calculated, in a supercell of 50 atoms whose images lie 12.2 Å apart. There, at one mean-value k-point, away from Γ, VASP relaxed eleven defect structures with PBEsol, and then, with r²SCAN+rVV10, the best at each charge that the defect held. A relaxation stops, often at its first step in the second functional, once it is predicted to gain under 4 meV more in the first or 8 meV in the second, and that gain is counted. One that runs out of steps may have up to 50 meV left. The size correction (after Kumagai and Oba) uses a static permittivity of 13.9 to 14.4 by axis. Of two sites it is on the one that is lowest at a charge of +1, by 0.01 eV in PBEsol. Its other charges were started only there, and on another site its levels may differ.", "Only the nearest neighbours are listed, so longer bonds may be left out.", "The remaining notes are on the crystal's structure and ground state.", "Without spin–orbit coupling, a narrow gap in r²SCAN+rVV10 of a compound of Sb, Te, Hg or Tl can be too wide as well as too narrow.", "With spin–orbit coupling a gap in r²SCAN+rVV10 is usually too narrow, so it needn't be nearer the real one than the gap without."], "caution": "Some of these results are doubtful; see the notes after them.", "values": {"host_band_gap_eV": 1.36, "stable_charges": [1, 0], "transition_levels": [{"charges": "+1/0", "above_valence_band_eV": 1.34, "below_conduction_band_eV": 0.02, "kind": "shallow donor"}], "formation_energy_with_fermi_level_at_valence_band_top_eV": {"+1": -0.31, "0": 1.03}, "formation_energy_with_fermi_level_in_mid_gap_eV": 0.37, "growth_for_these_energies": {"favours_the_defect": "most", "chemical_potentials_from_elements_at_0_K_eV": {"Te": -3.12, "Sb": -1.85}, "in_equilibrium_with": ["elemental Mg", "solid SrTe from the Materials Project"]}}, "structure": {"cell": {"a": 4.766, "b": 17.834, "c": 7.938}, "sites": [["Sr", "4a", 0, 0.0293, 0], ["Sr", "4a", 0, 0.2027, 0.3264], ["Mg", "4a", 0, 0.4051, 0.1545], ["Sb", "4a", 0, 0.1713, 0.7423], ["Sb", "4a", 0, 0.4364, 0.7891]], "relaxed_in": "r²SCAN+rVV10", "starting_structure": "a calculated one, made by putting other elements into a structure from the Materials Project or the Crystallography Open Database and relaxing it with the learned potential PET-OMat"}, "ground_state": {"method": "r²SCAN+rVV10", "program": "our DFT code", "energy_above_hull_meV_per_atom": 0, "magnetic_order": "none"}, "notes_on_the_results": {"notes": ["Aligned by the mean electrostatic potential, HSE06's valence-band top lies 0.17 eV below r²SCAN+rVV10's, and its conduction-band bottom 0.05 eV above r²SCAN+rVV10's, whose gap is 1.15 eV with the supercell's settings. These values leave out spin–orbit coupling, which narrows the ground state's gap by 0.16 eV. Unless it is said below, a deep level stays put while those edges move, so its depth changes by that edge's shift.", "The level (+1/0) is shallow: no deeper state of its electron was found by a search that began in PBEsol, and a hydrogen-like model with a calculated band mass of 0.31 free-electron masses binds it by roughly 0.021 eV.", "At a charge of +1, it has 2 Mg at 3.08 to 3.17 Å and 6 Sr at 3.37 to 3.54 Å, where Sb had 2 Mg at 2.95 to 3.02 Å and 6 Sr at 3.35 to 3.45 Å.", "At a charge of −1 the extra electrons spread widely from each of the search's usual starting structures that settled in PBEsol, whose conduction band lies too low. So four distorted starting structures were relaxed again at a k-point where that band lies 0.12 eV higher. None gave a settled structure with those electrons localised in the gap. A DX centre isn't ruled out.", "With the Fermi level less than 0.31 eV above the valence-band top its energy is below zero, so it would form until it had pushed the Fermi level back."], "on_the_method": {"known_error": "Twenty donors' levels were 0.15 eV from measured ones on average, but the seven deeper than 0.1 eV were 0.4 off and the worst 1.4; formation energies were 0.5 eV off for Schottky and Frenkel pairs, nearly all in halides, and a like calculation of neutral oxygen vacancies was 0.8 eV off."}}, "run_times": {"this_property": ["Our DFT code, r²SCAN single point, 2 runs (10 atoms): 13 s (36 k-points) and 25 s (144 k-points) on 4 vCPUs (AMD EPYC).", "Our DFT code, r²SCAN single point with band energies, 3 runs (10 atoms, 36 k-points): from 17 s (bands at 11 k-points) to 43 s (bands at 62 k-points) on 4 vCPUs (AMD EPYC), summing to 80 s.", "Our DFT code, HSE06 single point with band energies (10 atoms, 48 k-points, bands at 2 k-points): 97 s on 16 vCPUs (Intel Xeon).", "Our DFT code, r²SCAN single point with band energies (10 atoms, 72 k-points, bands at 4 k-points): 14 s on 4 vCPUs (Intel Xeon).", "Our DFT code, r²SCAN DFPT Γ-point phonons, permittivity and Born charges with their ground state (10 atoms, 80 k-points, 270-point k-mesh for the density and further k-points of its own for the field's response): 3.3 min on 16 vCPUs (Intel Xeon).", "pydefect, finite-size charge corrections, 10 runs: 2 to 4 s each on 4 vCPUs, summing to 32 s.", "Its runs, timed or not, include those on the perfect crystal, and any on an element, but not those behind its hull of competing phases."]}}